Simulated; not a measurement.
{"formula": "CaAu2GeSe2S2", "space_group": "C2", "property": "electronic permittivity and Born charges", "method": {"name": "HSE06 perturbation theory, with the ions held, on the structure from r²SCAN+rVV10", "program": "dft", "known_error": "In our tests of HSE06 on 19 crystals without moments, the electronic permittivity was typically 2% from the measured one, and at worst 35% too low."}, "notes": ["The indices and the reflectance, at normal incidence, hold well below the gap and above the vibrations, and the polarisability is by Clausius and Mossotti's relation. A single permittivity is a mean over directions, and the single index and the reflectance follow from the mean electronic permittivity. The principal indices are listed lowest first, and the birefringence is their spread.", "Tensors have x along a and y in the plane of a and b, and a Born tensor is that of the atom at its site's listed position, with a row for each direction of the field. An element's sites are numbered in the structure's order.", "The structure's stability wasn't tested in HSE06.", "The values leave out spin–orbit coupling.", "The remaining notes are on the crystal's structure and ground state.", "The gap in r²SCAN+rVV10 is typically 20 to 30% too narrow, by our tests."], "caution": "Some of these results are doubtful; see the notes after them.", "values": {"electronic_permittivity": 6.22, "refractive_index": 2.49, "principal_refractive_indices": [2.367, 2.455, 2.653], "birefringence": 0.286, "reflectance_below_the_gap": 0.183, "electronic_polarisability_Å3_per_formula_unit": 29.7, "electronic_permittivity_tensor": [[6.34, 0, -0.47], [0, 5.6, 0], [-0.47, 0, 6.72]], "born_charges_e": [{"site": "Ca", "mean": 2.54, "tensor": [[2.33, 0, -0.05], [0, 3.28, 0], [0, 0, 2.0]]}, {"site": "Au1", "mean": 0.35, "tensor": [[0.22, 0, 0.12], [0, -0.01, 0], [0.01, 0, 0.84]]}, {"site": "Au2", "mean": 0.41, "tensor": [[0.77, 0, -0.09], [0, 0.04, 0], [-0.02, 0, 0.42]]}, {"site": "Ge", "mean": 2.6, "tensor": [[2.51, 0, -0.81], [0, 2.63, 0], [-0.74, 0, 2.66]]}, {"site": "Se", "mean": -1.35, "tensor": [[-1.63, 0.17, 0.13], [-0.12, -1.33, 0.09], [0.39, -0.18, -1.08]]}, {"site": "S", "mean": -1.6, "tensor": [[-1.29, 0.01, 0.29], [-0.15, -1.64, -0.03], [-0.02, -0.46, -1.88]]}]}, "structure": {"cell": {"a": 10.697, "b": 7.042, "c": 6.424, "beta": 125.86}, "sites": [["Ca", "2a", 0, 0, 0], ["Au", "2b", 0, 0.287, 0.5], ["Au", "2b", 0, 0.7168, 0.5], ["Ge", "2a", 0, 0.513, 0], ["Se", "4c", 0.1667, 0.3127, 0.9663], ["S", "4c", 0.1487, 0.7007, 0.3454]], "relaxed_in": "r²SCAN+rVV10", "starting_structure": "a calculated one from the Open Quantum Materials Database"}, "ground_state": {"method": "r²SCAN+rVV10", "program": "dft", "energy_above_hull_meV_per_atom": 89, "magnetic_order": "none"}, "notes_on_the_results": {"notes": ["Light that passes straight through the layers has indices of 2.367 and 2.653, which differ by 0.285.", "Where the gap without exact exchange is narrow or closed, as it is here, HSE06's electronic permittivity can be far off."]}, "run_times": {"this_property": ["HSE06 single point (8 atoms, 48 k-points): 20 s on 16 vCPUs (Intel Xeon).", "HSE06 DFPT permittivity and Born charges with their ground state (8 atoms, 48 k-points, further k-points of its own for the field's response): 2.4 min on 16 vCPUs (Intel Xeon).", "Together these used 43 vCPU-minutes."]}}